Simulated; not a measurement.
{"step": "a step that breaks Ga2–F264, Zn30–O126, Zn51–O226, Zn65–O221, O119–Hf171, Hf147–O229, Hf166–O207 and O255–H265 and forms Zn30–F264, Zn51–O93, Zn65–O126, O94–Hf153, O94–Hf178, Hf171–O202, Hf179–O198 and O263–H265, which the search gave in place of In–O + HF → In–F + H–O", "site": "one of the stack's own In–O bonds", "place": "0.7 Å into the amorphous InGaZn₄O₇ from interface 2, amorphous InGaZn₄O₇ over amorphous HfO₂", "stack": "amorphous HfO₂ on amorphous InGaZn₄O₇", "model": "The clean cell has 263 atoms and is 11.0 × 11.0 Å in the plane. It repeats 14 Å of amorphous InGaZn₄O₇ and 12 Å of amorphous HfO₂, with no vacuum. The periodic stack has 14 Å of amorphous InGaZn₄O₇ and 12 Å of amorphous HfO₂, with two abrupt interfaces and no hydrogen. Both glasses were melted and quenched together, with walls to keep their cations from mixing, on the learned potential NEP89, and then annealed on the learned potential PET-MAD, while a restraint kept the layers from polarising along the normal. This one was chosen from 10 that r²SCAN relaxed, by their energies, gaps, built-in fields and odd coordinations. r²SCAN aged it by keeping whichever of 560 local disturbances lowered it, and relaxed its atoms and its period at a fixed area. It is one model of many possible local structures.", "method": "Plane-wave PAW DFT in our DFT code, with waves that fade out about a cutoff of 510 eV and end at 561, the one k-point (¼, ¼, ¼) and 0.01 eV of Gaussian smearing. A model of springs sketched routes for this step, with its possible partners and the sides from which they meet. PET-MAD and another learned potential followed those, and proposed 1 route. The meta-GGA r²SCAN took a single point at each one's top, and relaxed the ends of each, with all atoms free in a fixed lattice. It ran a climbing-image nudged elastic band of five inner images on 1 of them. The screened hybrid HSE06 then relaxed that route's ends and band again. The values in the double range-separated hybrid HISS are single points on HSE06's structures. The values in r²SCAN+rVV10 and the GGA RPBE are single points on r²SCAN's structures. The periodic images of each stage's fitted dipole are removed by this study's own model of layered dielectrics. Every functional's start, top and end were solved with a search for lower electronic states. This is one step at one site of one model, and another mechanism can be lower. The energies have no vibrations, tunnelling or temperature.", "known_errors": "Against 10 measured activation energies of H₂'s reaction with dangling bonds and of the H's loss, with zero-point terms, HSE06 was 0.35 eV off on average (16% of their size). That missed our marks, but beat predicting no change between like cases. The others' mean misses were: HISS 0.36 eV (17%), r²SCAN 0.39 eV (18%). At the Si and Ge of a channel, its barriers counted from H₂ in the gas were on average 0.33 eV too low (21%), and its energies to free an H atom 0.48 eV too high (18%). Some of the measured barriers count from H₂ dissolved in the oxide, which could move that first error by 0.1 eV (6%) either way. Those are all in Si, SiGe, SiC or SiO₂, and no other material's, passivant's or step's energy was checked. In 162 cases drawn at random, a wider search from another seed found a top over 0.1 eV lower in r²SCAN for 11, by up to 1.05 eV (65% of its barrier). In 124 cases, VASP's r²SCAN barrier on the same structures differed by 0.01 eV on average (0.9%).", "notes": ["The path was begun for the named step, so a more direct one between these ends can be much lower.", "In HSE06 and r²SCAN the step between the relaxed ends differs from its name, as O255–H265 also breaks and F264–H265 is parted at both ends.", "In HSE06 and r²SCAN no part of the molecule ends on the bond's own In18.", "In HSE06 and r²SCAN the program warned that an end may lie above its minimum, which would make the barrier from it too low.", "In HSE06 and r²SCAN an atom over 5 Å away moves by over 0.4 Å between the ends, so the energies may include a change in the stack itself.", "In HSE06 the path passes a well of at least 0.65 eV, so it is more than one step, and only one of its tops was climbed.", "In r²SCAN the path passes a well of at least 0.24 eV, so it is more than one step, and only one of its tops was climbed.", "The two paths differ in whether Zn51–O93, Hf179–O198, In18–O226 and Zn27–F264 change, so some of the functionals' spread may come from that."], "conventions": "The reaction energy is the end's less the start's. Each is this route's own local minimum, with the reactants or the products side by side, and their lowest form can lie well under it. Atoms keep their numbers in the clean stack, but for added ones and the site's own H, which follow those, and z runs across the layers. Each near atom is given in one periodic image, so a bond may cross the cell's edge. An IAO charge is an atom's charge in our DFT code's intrinsic atomic orbitals.", "bonds_in_HSE06": {"broken": ["Ga2–F264", "Zn30–O126", "Zn51–O226", "Zn65–O221", "O119–Hf171", "Hf147–O229", "Hf166–O207", "O255–H265"], "formed": ["Zn30–F264", "Zn51–O93", "Zn65–O126", "O94–Hf153", "O94–Hf178", "Hf171–O202", "Hf179–O198", "O263–H265"]}, "barrier_eV": {"HSE06": 1.04, "HISS": 1.04, "r²SCAN": 1.11, "r²SCAN+rVV10": 1.1, "RPBE": 1.11}, "reverse_barrier_eV": {"HSE06": 0.89, "HISS": 0.95, "r²SCAN": 0.95, "r²SCAN+rVV10": 0.92, "RPBE": 0.79}, "reaction_energy_eV": {"HSE06": 0.15, "HISS": 0.09, "r²SCAN": 0.16, "r²SCAN+rVV10": 0.18, "RPBE": 0.32}, "eV over the neutral site alone and HF in the gas": {"start": {"HSE06": -0.73, "HISS": -0.83, "r²SCAN": -1.01, "r²SCAN+rVV10": -1.21, "RPBE": -0.25}, "top": {"HSE06": 0.31, "HISS": 0.21, "r²SCAN": 0.1, "r²SCAN+rVV10": -0.12, "RPBE": 0.86}, "end": {"HSE06": -0.58, "HISS": -0.73, "r²SCAN": -0.84, "r²SCAN+rVV10": -1.04, "RPBE": 0.07}}, "agreement_of_the_functionals": {"spread_of_the_barrier": "0.07 eV, or 7% of HSE06's barrier", "all_give_the_reaction_energy_one_sign": true}, "paths": {"HSE06": {"distance_along_it_angstrom": [0.0, 1.94, 3.9, 5.17, 6.79, 8.16, 9.99], "uncorrected_energy_eV": [0.0, 0.91, 0.26, 1.03, 0.13, 0.4, 0.15], "lengths_angstrom": {"Ga2–F264": [1.95, 2.92, 3.09, 2.81, 2.84, 2.96, 2.95], "In18–F264": [3.66, 4.35, 4.04, 3.64, 3.46, 3.72, 3.57], "Zn30–O126": [2.11, 2.19, 2.96, 3.07, 3.7, 3.51, 3.55], "Zn30–F264": [3.19, 3.31, 2.89, 2.84, 2.15, 2.03, 2.0], "Zn51–O93": [2.57, 2.59, 2.58, 2.6, 2.41, 2.27, 2.26], "Zn51–O226": [2.13, 2.09, 2.1, 2.13, 2.22, 2.38, 2.54], "Zn65–O126": [3.46, 3.78, 3.67, 3.23, 2.03, 2.05, 2.04], "Zn65–O221": [2.28, 2.2, 2.22, 2.27, 2.91, 2.98, 3.0], "O94–Hf153": [3.23, 3.06, 3.04, 3.07, 2.95, 2.81, 2.81], "O94–Hf178": [2.94, 2.73, 2.73, 2.76, 2.62, 2.39, 2.37], "O119–Hf171": [2.5, 2.77, 2.76, 2.73, 2.89, 3.16, 3.19], "Hf147–O229": [2.32, 2.52, 2.55, 2.51, 2.62, 2.88, 2.87], "Hf166–O207": [2.38, 2.43, 2.43, 2.43, 2.7, 2.97, 3.04], "Hf171–O202": [3.21, 3.02, 2.96, 3.05, 2.93, 2.73, 2.73], "Hf179–O198": [3.0, 3.12, 3.21, 3.16, 3.03, 2.92, 2.7], "O255–H265": [0.99, 1.88, 3.19, 2.85, 2.84, 2.15, 2.89], "O263–H265": [2.87, 2.92, 2.5, 1.85, 1.0, 0.97, 0.96], "F264–H265": [1.53, 0.95, 1.52, 0.96, 1.49, 2.14, 3.8]}}, "r²SCAN": {"distance_along_it_angstrom": [0.0, 1.87, 3.13, 4.16, 5.23, 6.41, 7.75], "uncorrected_energy_eV": [0.0, 1.09, 0.72, 0.31, 0.22, 0.46, 0.16], "lengths_angstrom": {"Ga2–F264": [1.95, 2.61, 2.58, 2.86, 2.86, 2.97, 2.96], "In18–O226": [2.86, 2.86, 2.9, 2.9, 2.79, 2.65, 2.49], "In18–F264": [3.62, 3.78, 3.58, 3.6, 3.56, 3.73, 3.57], "Zn27–F264": [3.17, 2.77, 2.44, 2.21, 2.26, 2.15, 2.2], "Zn30–O126": [2.1, 2.3, 2.72, 3.41, 3.56, 3.48, 3.54], "Zn30–F264": [3.12, 2.89, 2.44, 2.15, 2.06, 2.02, 2.0], "Zn51–O226": [2.14, 2.11, 2.16, 2.24, 2.39, 2.47, 2.59], "Zn65–O126": [3.47, 3.53, 3.16, 2.36, 2.05, 2.06, 2.05], "Zn65–O221": [2.26, 2.19, 2.25, 2.63, 2.91, 2.93, 2.96], "O94–Hf153": [3.23, 3.01, 3.0, 2.93, 2.82, 2.81, 2.81], "O94–Hf178": [2.92, 2.7, 2.69, 2.58, 2.39, 2.39, 2.37], "O119–Hf171": [2.51, 2.81, 2.81, 2.93, 3.17, 3.17, 3.2], "Hf147–O229": [2.32, 2.46, 2.47, 2.58, 2.87, 2.87, 2.9], "Hf166–O207": [2.37, 2.46, 2.52, 2.69, 2.97, 2.98, 3.05], "Hf171–O202": [3.19, 3.01, 3.02, 2.92, 2.73, 2.72, 2.72], "O255–H265": [0.99, 2.22, 2.7, 2.8, 2.54, 2.01, 2.86], "O263–H265": [2.85, 1.99, 1.04, 1.0, 0.99, 0.98, 0.97], "F264–H265": [1.56, 0.95, 1.42, 1.57, 1.66, 2.79, 3.8]}}}, "hydrogen's_vibrations_in_r²SCAN": {"moving_atoms_with_all_others_held": ["H265"], "harmonic_modes_per_cm": {"start": [859, 1115, 3122], "top": [70, 824, 3389], "end": [571, 881, 3581]}, "note": "The top's unstable mode needs atoms that are held here, so it isn't among these, and the top's zero-point term keeps a mode too many.", "zero_point_energy_to_add_eV": {"barrier": {"H": -0.05, "D": -0.036}, "reverse_barrier": {"H": -0.047, "D": -0.033}, "reaction_energy": {"H": -0.004, "D": -0.003}}}, "rates": {"about": "Estimates as (kT/h) exp(−barrier/kT), with any zero-point term above, and with no entropy or tunnelling. They are for atoms that already lie as at that end, so the supply of a reactant isn't in them. A barrier under 0.15 eV has none, nor has a path with no top between its ends, or an end that is held or that lies over a dip. The isotope ratio is from the harmonic partition functions of the modes above. An error of 0.1 eV is a factor of 18 at 125 °C, and of 6 at 400 °C.", "forward at 125 °C": {"log10_per_second": {"HSE06": 0.4, "HISS": 0.4, "r²SCAN": -0.5, "r²SCAN+rVV10": -0.4, "RPBE": -0.5}, "spread_in_decades": 0.9, "rate_over_that_with_D_for_every_moving_H": 1.2}, "forward at 400 °C": {"log10_per_second": {"HSE06": 5.7, "HISS": 5.7, "r²SCAN": 5.2, "r²SCAN+rVV10": 5.3, "RPBE": 5.2}, "spread_in_decades": 0.5, "rate_over_that_with_D_for_every_moving_H": 1.0}, "reverse at 125 °C": {"log10_per_second": {"HSE06": 2.2, "HISS": 1.5, "r²SCAN": 1.5, "r²SCAN+rVV10": 1.9, "RPBE": 3.5}, "spread_in_decades": 2.0, "rate_over_that_with_D_for_every_moving_H": 1.2}, "reverse at 400 °C": {"log10_per_second": {"HSE06": 6.8, "HISS": 6.4, "r²SCAN": 6.4, "r²SCAN+rVV10": 6.6, "RPBE": 7.6}, "spread_in_decades": 1.2, "rate_over_that_with_D_for_every_moving_H": 1.1}}, "electrons_in_HSE06": {"gap of amorphous InGaZn₄O₇, eV": 2.47, "start": {"iao_charges": {"F264": -0.61, "H265": 0.38, "In18": 1.06, "O263": -0.84}}, "top": {"iao_charges": {"F264": -0.49, "H265": 0.44, "In18": 1.06, "O263": -0.87}}, "end": {"iao_charges": {"F264": -0.79, "H265": 0.38, "In18": 1.08, "O263": -0.77}}}, "ends_in_HSE06": {"start": [{"atom": "F264", "bonds_angstrom": {"Ga2": 1.948}}, {"atom": "H265", "bonds_angstrom": {"O255": 0.991}}, {"atom": "In18", "bonds_angstrom": {"O126": 2.055, "O197": 2.063, "O257": 2.13, "O263": 2.172, "O252": 2.284}}, {"atom": "O263", "bonds_angstrom": {"Hf151": 2.047, "Hf148": 2.126, "In18": 2.172}, "bond_angles_degrees": [96.5, 109.7, 152.9]}], "end": [{"atom": "F264", "bonds_angstrom": {"Zn30": 2.003}}, {"atom": "H265", "bonds_angstrom": {"O263": 0.964}}, {"atom": "In18", "bonds_angstrom": {"O126": 2.012, "O197": 2.063, "O257": 2.197, "O263": 2.211, "O252": 2.24}}, {"atom": "O263", "bonds_angstrom": {"H265": 0.964, "In18": 2.211, "Hf148": 2.299, "Hf151": 2.315}, "bond_angles_degrees": [90.3, 94.2, 96.4, 103.4, 118.7, 155.9]}]}, "near_atoms_in_HSE06_angstrom": {"start": {"H265": [1.73, 0.17, -1.25], "F264": [1.06, 0.87, -0.08], "O263": [-0.45, -1.68, -1.02], "O126": [-0.05, -0.72, 1.74], "Zn30": [-1.83, -0.25, 0.71], "In18": [0.21, -2.56, 0.86], "Ga2": [1.45, 0.37, 1.76], "Hf151": [-0.16, -0.55, -2.7], "O255": [1.8, -0.03, -2.22], "O260": [-0.53, 1.55, -2.41], "Zn27": [-0.88, 2.36, 2.0], "O231": [-2.53, 0.52, -0.99], "O121": [1.06, 2.09, 2.19], "Zn57": [-1.77, 2.35, -1.04], "O134": [-2.42, 1.23, 1.79], "O226": [-2.62, -2.06, 0.74], "Zn54": [1.39, 2.17, -2.44], "O249": [3.08, -0.49, 1.24], "Hf148": [-2.2, -2.87, -1.24], "O207": [-2.01, -1.43, -3.12], "O257": [1.94, -3.55, 0.12], "O99": [3.24, 2.04, -1.63], "O197": [-1.0, -4.08, 0.16], "O252": [-0.77, -3.14, 2.84], "O211": [0.51, -2.12, -3.78], "O242": [4.06, -1.14, -1.29], "Hf147": [3.89, 0.47, -2.89], "Zn51": [-2.26, -3.89, 1.76], "Zn65": [2.31, -2.04, 3.92], "O108": [3.03, -3.39, -2.6], "O93": [-3.77, -2.44, 3.25], "Hf183": [2.07, -4.94, -1.67], "Hf166": [-1.14, -3.04, -4.64], "O202": [-5.32, 0.87, -1.67], "O198": [5.12, -3.05, 0.66], "Hf179": [5.09, -2.59, -2.31], "Hf153": [2.25, 0.68, -5.76], "O221": [4.52, -1.7, 4.34], "O229": [-5.43, -1.0, -3.54], "O94": [5.07, 1.33, -4.31], "Hf171": [-4.69, 2.75, -4.19], "Hf178": [4.81, -1.35, -5.5], "O119": [-4.22, 5.19, -3.98]}, "top, those over 0.1 Å from the start": {"H265": [0.0, 0.0, 0.0], "F264": [0.05, 0.95, -0.06], "O263": [-0.5, -1.52, -0.93], "O126": [0.32, -0.81, 1.82], "Zn30": [-2.45, -0.19, 0.65], "Ga2": [1.69, 0.3, 2.13], "Hf151": [-0.05, -0.5, -2.73], "O255": [1.73, 0.09, -2.26], "O260": [-0.69, 1.55, -2.47], "Zn27": [-0.75, 2.27, 1.9], "O231": [-2.84, 0.69, -0.99], "O121": [1.24, 2.04, 2.08], "O134": [-2.33, 1.2, 1.88], "O249": [3.24, -0.46, 1.32], "O99": [3.16, 2.1, -1.62], "Hf147": [3.72, 0.45, -2.84], "O202": [-5.44, 0.89, -1.78], "O198": [5.06, -3.1, 0.78], "O94": [4.92, 1.21, -4.38], "Hf171": [-4.87, 2.64, -4.21]}, "end, those over 0.1 Å from the start": {"H265": [0.62, -2.45, -1.45], "F264": [-0.42, 0.83, 0.16], "O263": [-0.12, -1.93, -1.1], "O126": [0.72, -1.15, 2.21], "Zn30": [-2.21, 0.06, 0.6], "In18": [0.06, -2.61, 0.99], "Ga2": [1.76, 0.35, 2.09], "Hf151": [-0.09, -0.4, -2.84], "O255": [1.62, 0.17, -2.15], "O260": [-0.77, 1.6, -2.44], "Zn27": [-0.7, 2.25, 1.83], "O231": [-3.15, 0.96, -0.82], "O121": [1.28, 2.06, 2.0], "Zn57": [-1.85, 2.43, -1.01], "O134": [-2.27, 1.18, 2.12], "O226": [-2.34, -1.85, 0.66], "Zn54": [1.21, 2.23, -2.4], "O249": [3.28, -0.4, 1.27], "O207": [-2.04, -1.16, -2.66], "O99": [3.05, 2.21, -1.63], "O197": [-1.17, -4.1, 0.27], "O252": [-0.86, -3.21, 2.94], "O242": [4.0, -1.04, -1.28], "Hf147": [3.54, 0.49, -2.77], "Zn51": [-2.34, -4.02, 1.97], "Zn65": [1.86, -1.97, 3.69], "O108": [2.88, -3.2, -2.4], "O93": [-3.7, -2.58, 3.06], "Hf166": [-1.01, -3.11, -4.76], "O202": [-5.58, 1.04, -1.92], "O198": [5.1, -3.0, 0.49], "Hf179": [5.02, -2.59, -2.18], "O221": [4.78, -1.66, 4.33], "O229": [-5.25, -1.18, -3.5], "O94": [4.76, 0.98, -4.48], "Hf171": [-5.04, 2.45, -4.19], "Hf178": [4.82, -1.21, -5.37], "O119": [-4.21, 5.52, -3.93]}}, "run_times": ["r²SCAN relaxation in our DFT code (263 atoms): 108 s on 16 vCPUs (AMD EPYC).", "r²SCAN single point with a search for lower states in our DFT code, 4 runs (263 to 265 atoms): 173 to 356 s each on 32 vCPUs (AMD EPYC, Intel Xeon).", "sketches of the reaction's routes from a model of springs: 5 s on 2 vCPUs (AMD EPYC).", "searches for saddles and their ends with a learned potential, and not DFT (265 atoms): 44 s on one shared H100.", "search of the reaction's routes with the learned potential PET-MAD (265 atoms): 953 s on 16 vCPUs (AMD EPYC).", "r²SCAN single point in our DFT code (265 atoms): 79 s on 16 vCPUs (AMD EPYC).", "r²SCAN relaxation of a reaction's end in our DFT code, 2 runs (265 atoms): 223 to 330 s each on 16 vCPUs (AMD EPYC, Intel Xeon).", "r²SCAN elastic band in our DFT code (265 atoms): 1,084 s on 32 vCPUs (AMD EPYC).", "HSE06 relaxation in our DFT code (263 atoms): 42 s on one H200.", "HSE06 single point with a search for lower states in our DFT code (263 atoms): 1,211 s on 32 vCPUs (AMD EPYC).", "HSE06 relaxation of a reaction's end in our DFT code, 2 runs (265 atoms): 24 s each on one H200.", "HSE06 elastic band in our DFT code (265 atoms): 181 s on one H200.", "HSE06 single point with a search for lower states in our DFT code, 3 runs (265 atoms): 60 to 64 s each on one H200.", "HISS single point with a search for lower states in our DFT code, 3 runs (265 atoms): 87 to 132 s each on one H200.", "HISS single point with a search for lower states in our DFT code (263 atoms): 1,617 s on 32 vCPUs (AMD EPYC).", "RPBE single point with a search for lower states in our DFT code, 4 runs (263 to 265 atoms): 90 to 174 s each on 32 vCPUs (AMD EPYC, Intel Xeon).", "r²SCAN+rVV10 single point with a search for lower states in our DFT code, 4 runs (263 to 265 atoms): 102 to 209 s each on 32 vCPUs (AMD EPYC, Intel Xeon).", "r²SCAN displacements of hydrogen in our DFT code, 3 runs (265 atoms): 244 to 296 s each on 16 vCPUs (AMD EPYC)."]}